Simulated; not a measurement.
{"formula": "Ca3TeS2", "space_group": "P-3m1", "property": "Bader charges", "method": {"name": "r²SCAN+rVV10, with Bader's analysis of the density", "program": "our DFT code", "known_error": "In our tests on over 100 crystals, our DFT code's and VASP's mean charges of an element differed by 0.01 e in the median, and by about 0.3 e at most, in perchlorates, where our DFT code's match a calculation with all the electrons."}, "notes": ["A Bader charge is not an oxidation state: in a salt it's usually smaller, and in an alloy it also counts how the atoms share the space.", "Our own script averages the atoms' charges, and gives any maximum of the density on a bond between two like atoms of a non-metal or metalloid to those atoms.", "The values leave out spin–orbit coupling.", "The remaining notes are on the crystal's structure and ground state.", "The gap in r²SCAN+rVV10 is typically 20 to 30% too narrow, by our tests.", "With spin–orbit coupling a gap in r²SCAN+rVV10 is usually too narrow, so it needn't be nearer the real one than the gap without."], "structure": {"cell": {"a": 4.16, "c": 10.266}, "sites": [["Ca", "1a", 0, 0, 0], ["Ca", "2d", "1/3", "2/3", 0.3102], ["Te", "1b", 0, 0, 0.5], ["S", "2d", "1/3", "2/3", 0.8445]], "relaxed_in": "r²SCAN+rVV10", "starting_structure": "a calculated one from the Open Quantum Materials Database"}, "values": {"mean_charges_e": {"Ca": 1.5, "Te": -1.43, "S": -1.53}, "mean_basin_volumes_Å3": {"Ca": 13.7, "Te": 44.0, "S": 34.3}}, "ground_state": {"method": "r²SCAN+rVV10", "program": "our DFT code", "energy_above_hull_meV_per_atom": 46, "magnetic_order": "none"}, "run_times": {"this_property": ["Our DFT code, r²SCAN+rVV10 single point with Bader charges (6 atoms, 243 k-points): 12 s on 4 vCPUs (AMD EPYC)."]}}